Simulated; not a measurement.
{"formula": "Fe5Co2", "space_group": "R-3m", "property": "optical response and colour of a metal", "method": {"name": "r²SCAN", "program": "dft", "known_error": "In our tests on 21 metals, its reflectance near 633 nm missed the measured one by 4 percentage points in the median, but by 19 to 28 in copper, TiN and AuAl₂, and in an earlier test by 38 in VN."}, "notes": ["The spectrum is that of independent particles, without local fields or spin–orbit coupling. The free electrons' damping isn't calculated, but taken as 0.1 eV. The transitions between bands are smeared by 0.1 eV, and their lifetimes, which would smooth peaks and dips, are left out.", "A reflectance is a flat surface's at normal incidence, and the colour is that of its mirror reflection in daylight. They and ε are means over polarisations. The film is free-standing and has that mean ε, and the sunlight is AM1.5G. The sphere is far smaller than the wavelength, and a value for a range is a mean over photon energy. The dip is the lowest clear local minimum from 390 to 750 nm, and its place is only rough.", "These are the figures of the magnetic order that is given, and can change much with that order. The plasma energy and colour can be far off if the moments are false.", "The lowest plasmon is taken as the first energy at which ε₁ rises through zero with an ε₂ under 2, or under 5 if that zero is sharp. The strongest peak of energy loss can lie far higher.", "The remaining notes are on the crystal's structure and ground state.", "r²SCAN can give a metal moments that are too large, or that the real one lacks, and can choose the wrong order."], "values": {"unscreened_plasma_energy_of_free_electrons_eV": 6.27, "least_unscreened_plasma_energy_over_polarisations_eV": 6.09, "polarisation_of_plasmon_and_onset": "none, as they are those of the mean ε", "lowest_plasmon_eV": 6.98, "interband_onset_eV": null, "reflectance_percent": {"450 nm": 52, "550 nm": 52, "633 nm": 54, "650 nm": 55}, "permittivity_at_633_nm": {"ε1": -1.6, "ε2": 18}, "dip_in_reflectance": {"wavelength_nm": 420, "reflectance_percent": 51}, "interband_ε2": {"0.5 eV": 31, "0.75 eV": 27, "1 eV": 28, "1.25 eV": 23, "1.5 eV": 21, "2 eV": 18, "3 eV": 17, "5 eV": 5.3}, "plasmonic_quality_−ε1/ε2_at_633_nm": 0.08, "colour_CIELAB": {"L*": 77, "a*": 1, "b*": 1, "C*": 1}, "sunlight_absorbed_by_an_opaque_piece_percent": 38, "daylight_through_a_10_nm_film_percent": 24, "width_of_hyperbolic_range_eV": 0.0, "absorption_of_a_small_sphere_in_water_um2_per_um3": {"400 to 700 nm": 14, "700 to 1350 nm": 5.6}, "mean_interband_ε2_from_800_to_2500_nm": 26}, "structure": {"cell": {"a": 4.011, "c": 17.337}, "sites": [["Fe", "3a", 0, 0, 0], ["Fe", "6c", 0, 0, 0.1447], ["Fe", "6c", 0, 0, 0.4271], ["Co", "6c", 0, 0, 0.2857]], "relaxed_in": "r²SCAN", "starting_structure": "a calculated one from the Alexandria database"}, "ground_state": {"method": "r²SCAN", "program": "dft", "energy_above_hull_meV_per_atom": 0, "magnetic_order": "ferromagnetic"}, "notes_on_the_results": {"notes": ["The free electrons' plasma energy is 6.27 eV (6.4 across c and 6.1 along c). The mean ε₁ first rises through zero at 2.26 eV, but with an ε₂ of 18 that is too damped to count as a plasmon. The lowest zero that is sharp, or has little loss, is the plasmon at 6.98 eV. By axis, the lowest plasmons are: 6.98 eV (a zero at 2.04 eV is too damped) across c and 6.96 eV (a zero at 2.35 eV is too damped) along c.", "Up to 8 eV, the mean ε₂ of the transitions between bands has a local peak of 6.5 at 7.6 eV. It is already over 1 at 0.3 eV, the lowest energy that is looked at, so no onset is given. A clear window, in which it stays under 1 just above the plasmon, is looked for only where the plasmon lies under 5 eV.", "At 633 nm, depending on the polarisation, it reflects 53% across c and 56% along c, a contrast of 3 points.", "The absorption of a small sphere of it in water has no strong, clear peak between 0.5 and 5 eV, but rises to 90 μm² per μm³ by 5 eV. The sphere's plasmon needs ε₁ near −3.5 and a small ε₂.", "From 2.61 eV to 3.33 eV, ε₁ is negative for one polarisation and positive for another, and that is the widest of several such stretches. But to count as hyperbolic it has to be larger in size than ε₂ in both, and no such range is 0.05 eV wide. Within that stretch it comes nearest at 3.15 eV, where ε is −0.76 + 17i across c and 0.86 + 18i along c."]}, "run_times": {"this_property": ["r²SCAN single point with independent-particle optics (7 atoms, 1,323 k-points, 62 empty bands, spin-polarised): 55 min on 4 vCPUs (AMD EPYC)."]}}